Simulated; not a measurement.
{"formula": "Tl3WF7", "space_group": "R3m", "property": "relaxed structure and formation energy", "method": {"name": "r²SCAN+U (U = 3 eV on W)", "program": "dft", "known_error": "On oxides and halides with a U in our tests, it missed measured formation enthalpies by 0.03 eV per atom and volumes by 1% on average. Its competing phases and elements may have used any of our builds. Put on one zero, their energies agreed within 0.13 meV per atom in nine of ten, but about one magnetic run in fifty ended in another state."}, "notes": ["A learned potential took the relaxation's first steps, and DFT finished it. No distortion of lower symmetry was looked for, except any that an order of spins or orbitals brings, so the crystal may be unstable against one.", "The values with spin–orbit coupling rest on a further run, with no atom moved and the spins started along c. All the others leave it out.", "The hull is built from a list of measured and predicted phases of these elements, in the same method. Most of those were relaxed by a learned potential and then loosely by DFT, which in a few left the potential's cell as it was.", "The energies of the metals with a U, and of O₂, F₂ and Cl₂, each have a shift that is fitted to measured formation enthalpies.", "In our tests on fluorides of Cr and Co, the method favoured the metal's higher valence by about 0.2 eV per metal atom, which bears on the energy above the hull.", "A label such as F1 counts that element's sites, in the structure's order.", "The formation energy is relative to hcp Tl, W's fitted energy and F₂'s fitted energy.", "Our list of phases has no other structure of this formula, so none was compared.", "The formation energy isn't corrected for spin–orbit coupling.", "The gap in r²SCAN+U may be too narrow, but a U on Mo or W can also open a gap in a crystal that is really a metal.", "The magnetic orders were compared without spin–orbit coupling, which is strong on W, and can change which is lowest.", "r²SCAN+U can choose the wrong magnetic order, or give one to a crystal that really has none."], "caution": "Some of these results are doubtful; see the notes after them.", "structure": {"cell": {"a": 8.044, "c": 10.942}, "sites": [["Tl", "9b", 0.1567, 0.8433, 0], ["W", "3a", 0, 0, 0.6275], ["F", "3a", 0, 0, 0.438], ["F", "9b", 0.112, 0.888, 0.7411], ["F", "9b", 0.1905, 0.8095, 0.2397]], "relaxed_in": "r²SCAN+U (U = 3 eV on W)", "before_relaxation": {"source": "a calculated one from the Alexandria database", "space_group": "R3m", "cell": {"a": 8.227, "c": 11.194}, "sites": [["Tl", "9b", 0.1592, 0.8408, 0], ["W", "3a", 0, 0, 0.6278], ["F", "3a", 0, 0, 0.4369], ["F", "9b", 0.1133, 0.8867, 0.7401], ["F", "9b", 0.1916, 0.8084, 0.2381]]}}, "values": {"formation_energy_eV_per_atom": -2.34, "energy_above_hull_meV_per_atom": 0, "band_gap_eV": 1.47, "gap_is_direct": false, "least_direct_gap_eV": 1.77, "density_g_per_cm3": 7.56, "volume_Å3_per_atom": 18.58, "magnetic_order": "ferromagnetic", "kind_of_order_is_decided_in_this_method": false, "net_moment_μB_per_formula_unit": 2.0, "band_gap_with_spin_orbit_eV": 1.32, "dimensions_of_bonding": 3, "is_polar": true, "nearest_neighbours_Å": {"W–F": 2.0, "Tl–F": 2.67}, "neighbours": {"Tl": "7 F at 2.67 to 2.90 Å", "W": "7 F (3 at 2.00, 1 at 2.07 and 3 at 2.08 Å)", "F1": "1 W at 2.07 Å and 3 Tl at 2.71 Å", "F2": "1 W at 2.00 Å and 3 Tl (2 at 2.86 and 1 at 2.90 Å)", "F3": "1 W at 2.08 Å and 3 Tl (1 at 2.67 and 2 at 2.76 Å)"}, "shortest_distances_of_other_pairs_Å": {"Tl–Tl": 3.78}, "lowest_mixture_of_other_formulas": [{"formula": "Tl2WF6", "space_group": "P2_1/c", "share_of_atoms": 0.818, "formation_energy_eV_per_atom": -2.427, "structure_is_from": "Alexandria"}, {"formula": "TlF", "space_group": "Pbcm", "share_of_atoms": 0.182, "formation_energy_eV_per_atom": -1.893, "structure_is_from": "the Materials Project"}], "energy_above_that_mixture_meV_per_atom": -10}, "notes_on_the_results": {"notes": ["The lowest orders that were compared lie within 1 meV per magnetic atom of each other, so in this method the crystal would order only below about 10 K, if at all, unless other pairs of spins couple more strongly.", "Through its 7 F, Tl shares edges with 6 Tl and 3 W, and corners with 2 Tl and 1 W. Through its 7 F, W shares edges with 9 Tl, and corners with 3 Tl.", "The relaxed crystal is itself among the listed phases, one from Alexandria.", "The magnetic order is undecided, since the lowest states are too close to rank with confidence.", "The gap depends on the order: in r²SCAN+U and on the same k-points, another state, with opposed spins and no net moment, has a gap that is 0.15 eV wider.", "Occupations of the d shells' natural orbitals, out of 1 for each spin, with U = 3 eV on W: W, majority 0.98 × 2, 0.26 × 2, 0.22 and minority 0.24 × 2, 0.20, 0.12 × 2.", "The electrons with a U may settle in several states, and this is the lowest that a search found in this cell.", "The band gap is indirect, from Γ to the zone-boundary point k = (0, 0, 1.5). Both edges of the gap belong to the majority spin. The least direct gap within one spin lies at the zone-boundary point k = (0, 0, 1.5). Here k is in the reciprocal axes of the conventional cell."]}, "run_times": {"relaxation_and_ground_state": ["The learned potential PET-MAD, first guess at the structure, which DFT may not use (11 atoms): 11 s on 4 vCPUs (Intel Xeon).", "r²SCAN+U single point, 7 runs (spin-polarised): from 12 s (11 atoms, 32 k-points, light settings) to 23 s (22 atoms, 16 k-points, light settings) on 4 vCPUs (Intel Xeon), summing to 2.1 min.", "r²SCAN+U search for the lowest filling of the orbitals, 2 runs (11 atoms, 3×3×3 k-mesh, spin-polarised, light settings): 14 to 32 s each on 4 vCPUs (Intel Xeon).", "r²SCAN+U relaxation, 4 runs (spin-polarised): from 12 s (11 atoms, 256 k-points, 2 steps) to 44 s (22 atoms, 128 k-points, 2 steps) on 16 vCPUs (Intel Xeon), summing to 94 s.", "r²SCAN+U single point (11 atoms, 32 k-points, light settings): 14 s on 4 vCPUs (Intel Xeon).", "r²SCAN+U single point with band energies (11 atoms, 256 k-points, bands at 50 k-points, spin-polarised): 20 s on 16 vCPUs (Intel Xeon).", "r²SCAN+U single point with band energies, 2 runs (11 atoms, spin-polarised): 15 s (32 k-points, bands at 13 k-points) and 36 s (256 k-points, bands at 6 k-points) on 4 vCPUs (Intel Xeon).", "r²SCAN+U+SOC single point with band energies, 2 runs (11 atoms, 32 k-points): 8 s (with a search for the band edges over many further k-points) and 18 s (bands at 13 k-points) on 16 vCPUs.", "Together these used 54 vCPU-minutes."]}}